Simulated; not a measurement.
{"formula": "Ba2CuAuSb2", "space_group": "P-6m2", "property": "Mössbauer parameters", "of": {"nucleus": "197Au"}, "method": {"name": "r²SCAN+rVV10", "program": "dft", "known_error": "Those of linear gold(I) were 11 to 38% too small, and those of square-planar gold(III) up to 1.9 mm/s off, most of all where the measured one is near zero."}, "notes": ["Spin–orbit coupling is left out, which can move the gradients at and beside Au and Sb. In our tests it moved some heavy elements' by next to nothing, and Bi's in Bi₂Se₃ by over half.", "The line was fitted to shifts from −1.47 to +2.45 mm/s, so one outside that range may be further off."], "caution": "The crystal's structure or ground state is in some doubt; see the notes after the results.", "values": {"sites": {"Au": {"isomer_shift_mm_per_s": null, "quadrupole_splitting_mm_per_s": 5.06, "Vzz_1e21_V_per_m2": 47.7, "asymmetry": 0, "Vzz_axis": "along c"}}}, "structure": {"cell": {"a": 4.691, "c": 9.384}, "sites": [["Ba", "2g", 0, 0, 0.2487], ["Cu", "1c", "1/3", "2/3", 0], ["Au", "1f", "2/3", "1/3", 0.5], ["Sb", "1d", "1/3", "2/3", 0.5], ["Sb", "1e", "2/3", "1/3", 0]], "relaxed_in": "r²SCAN+rVV10", "starting_structure": "a calculated one from the Open Quantum Materials Database"}, "ground_state": {"method": "r²SCAN+rVV10", "program": "dft", "energy_above_hull_meV_per_atom": 11, "magnetic_order": "none"}, "notes_on_the_results": {"notes": ["The parameters are for atoms at rest. Velocities are for the γ ray of 77.3 keV. The splitting has the sign of eQVzz, for the ground level's tabulated quadrupole moment Q of +547 mb (Stone, IAEA, INDC(NDS)-0833, 2021).", "At Au the isomer shift comes out as +3.31 mm/s.", "By Löwdin's projections in the DFT code, Au's d orbitals hold 9.69 electrons, and dxy + dx²−y² − (dxz + dyz)/2 − dz² is −0.04, with z along the axis of Vzz. These counts move charge from anions to cations, so they compare only between sites with like neighbours, and to about 0.03 electron. A positive imbalance makes Vzz more positive, but uneven p orbitals, which aren't counted, often outweigh it.", "The isomer shift is against a source in Pt, from the density at the nucleus by a straight line that is fitted to the measured shifts of 12 sites. It misses those by nearly a fifth of their range, so the shift isn't given as a value.", "The remaining notes are on the crystal's structure and ground state.", "The crystal's relaxation began in space group P3m1 with 6 atoms in the primitive cell, and ended within 0.03 Å of the higher symmetry of space group P-6m2.", "The ground state's bands, in r²SCAN+rVV10, touch or overlap only slightly, and that functional can close a real gap.", "Spin–orbit coupling takes the ground state's density of states at the Fermi level from 0.05 to 0.02 per eV per atom."]}, "run_times": {"this_property": ["r²SCAN+rVV10 single point with electric field gradients (6 atoms, 2,700 k-points): 3.3 min on 4 vCPUs (Intel Xeon).", "r²SCAN+rVV10 single point with electric field gradients on a coarser k-mesh as a check (6 atoms, 1,125 k-points): 73 s on 4 vCPUs (Intel Xeon).", "r²SCAN+rVV10 single point (6 atoms, 576 k-points): 30 s on 4 vCPUs (AMD EPYC).", "Together these used 20 vCPU-minutes."]}}